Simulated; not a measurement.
{"formula": "AuSb2S2", "space_group": "P2_1/m", "property": "one free layer's structure and bands, and the energy to peel it off the crystal", "method": {"name": "r²SCAN+rVV10", "program": "dft", "known_error": "In our tests its exfoliation energies lay within the wide scatter of measurements for three crystals and 35% under the one measurement for a fourth, and of gapless layers only graphene has been compared, whose work function it put 0.3 eV too low."}, "notes": ["The layer's values leave out spin–orbit coupling.", "The layer was relaxed with about 14 Å of vacuum between its images, keeping its symmetry, and wasn't tested for distortions or unstable vibrations. Its cell is converged to about 0.3% by its stress, with any steps made between relaxations in fixed cells.", "The space group and the ground state are the bulk crystal's, as are the sizes of the errors in the later notes, though their warnings about the method hold for the layer too."], "caution": "Some of these results are doubtful; see the notes after them.", "values": {"exfoliation_energy_meV_per_Å2": 23.8, "exfoliation_energy_meV_per_atom": 121, "layer_band_gap_eV": 0.0, "layer_states_at_fermi_level_per_eV_per_atom": 0.15, "layer_work_function_eV": 4.21, "layer_magnetic_order": "none", "layer_thickness_between_outermost_nuclei_Å": 2.6, "layer_strain_when_freed_percent": {"least": -1.7, "greatest": -0.6}, "layer_spacing_in_the_crystal_Å": 5.13, "shortest_contact_between_layers_Å": 3.4}, "structure": {"free_layer": {"layer_group_in_its_standard_setting": "p2_1/m11", "cell": {"a": 3.907, "b": 12.705, "gamma": 90.0}, "columns": ["element", "x", "y", "height_Å"], "atoms": [["Au", 0.25, 0.9344, -0.369], ["Au", 0.75, 0.0656, 0.369], ["Sb", 0.75, 0.418, -1.301], ["Sb", 0.75, 0.8049, -1.018], ["Sb", 0.25, 0.1951, 1.018], ["Sb", 0.25, 0.582, 1.301], ["S", 0.25, 0.2698, -1.254], ["S", 0.25, 0.5779, -1.111], ["S", 0.75, 0.4221, 1.111], ["S", 0.75, 0.7302, 1.254]], "relaxed_in": "r²SCAN+rVV10"}, "bulk_crystal": {"cell": {"a": 5.853, "b": 3.929, "c": 11.334, "beta": 88.09}, "sites": [["Au", "2e", 0.0506, 0.25, 0.0742], ["Sb", "2e", 0.6516, 0.25, 0.3732], ["Sb", "2e", 0.892, 0.25, 0.7755], ["S", "2e", 0.2615, 0.25, 0.4603], ["S", "2e", 0.472, 0.25, 0.7822]], "relaxed_in": "r²SCAN+rVV10", "starting_structure": "a calculated one from the Alexandria database"}}, "ground_state": {"method": "r²SCAN+rVV10", "program": "dft", "energy_above_hull_meV_per_atom": 112, "magnetic_order": "none"}, "notes_on_the_results": {"notes": ["The shortest contact between the crystal's layers is Sb–S, which may be partly a chemical bond, unlike those in the van der Waals crystals of our tests."]}, "run_times": {"this_property": ["r²SCAN+rVV10 single point, 12 runs (10 atoms): from 11 s (70 k-points, cell with vacuum) to 38 s (910 k-points) on 16 vCPUs (AMD EPYC), summing to 5.1 min.", "r²SCAN+rVV10 relaxation in a fixed cell, 4 runs (10 atoms, 70 k-points, cell with vacuum): from 17 s (5 steps) to 22 s (8 steps) on 16 vCPUs (AMD EPYC), summing to 75 s.", "r²SCAN+rVV10 single point with band energies (10 atoms, 70 k-points, bands at 94 k-points, cell with vacuum): 24 s on 16 vCPUs (AMD EPYC).", "Together these used 1.8 vCPU-hours."]}}